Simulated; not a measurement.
{"formula": "Li4SmEr3Se8", "space_group": "R-3m", "property": "refractive index and optical absorption", "method": {"name": "r²SCAN by independent particles, moved to HSE06's gap, without excitons, local fields, phonons or spin–orbit coupling", "program": "our DFT code", "known_error": "We have no test with 4f electrons held in the core, and in our tests on 54 other crystals with direct gaps over 1.2 eV, it missed the refractive index measured below the gap by 3% on average."}, "notes": ["The 4f electrons of Sm and Er are held in the core, so every transition from or to them is missing, and the real crystal can absorb light below these onsets.", "The onsets share the error of HSE06's gap. In our tests on six semiconductors with 4f electrons in the core, HSE06's gap was narrower than the measured one, mostly an edge of absorption, by 0.35 eV on average and by up to 0.6.", "The remaining notes are on the crystal's structure and ground state.", "Sm and Er are calculated as trivalent, with their 4f electrons held in the core, so those moments and levels are left out. Their PAW files are pslibrary's, regenerated with an added f projector that was set by agreement with VASP.", "Sm's empty 4f level may really lie below the conduction band, and narrow the gap.", "The gap in r²SCAN is typically 20 to 30% too narrow, by our tests."], "values": {"refractive_index_at_long_wavelengths": 2.48, "electronic_permittivity": 6.13, "refractive_index_at_589_nm": 2.65, "refractive_index_at_589_nm_by_polarisation": {"across c": 2.7, "along c": 2.55}, "birefringence_at_long_wavelengths": 0.112, "birefringence_at_589_nm": 0.154, "abbe_number": null, "onset_of_direct_absorption_at_1_per_μm_eV": 3.45, "onset_above_band_gap_eV": 1.1, "onset_of_direct_absorption_at_10_per_μm_eV": 3.52, "direct_absorption_at_589_nm_per_μm": 0, "efficiency_of_an_ideal_solar_cell_0.5_μm_thick_by_direct_absorption_percent": 2.4}, "structure": {"cell": {"a": 8.101, "c": 19.458}, "sites": [["Li", "3a", 0, 0, 0], ["Li", "9e", 0.5, 0, 0], ["Sm", "3b", 0, 0, 0.5], ["Er", "9d", 0.5, 0, 0.5], ["Se", "6c", 0, 0, 0.2495], ["Se", "18h", 0.1633, 0.8367, 0.0828]], "relaxed_in": "r²SCAN", "starting_structure": "a calculated one from the Alexandria database"}, "ground_state": {"method": "r²SCAN", "program": "our DFT code", "energy_above_hull_meV_per_atom": 3, "magnetic_order_without_4f_moments": "none"}, "notes_on_the_results": {"notes": ["Every transition is moved up by 0.39 eV, which makes the least direct gap 2.35 eV, as in HSE06. That is also its band gap. The calculated cell is nearly 4 copies of a smaller one, whose bands it folds together, so the least direct gap here may be an indirect gap of that smaller cell.", "The transition across r²SCAN's least direct gap, at Γ in this cell's folded zone, is forbidden or nearly so: its Kane energy 2|p|²/m is under 0.01 eV. The first transition at that point whose mean Kane energy is 1 eV or more lies 1.16 eV higher.", "Direct absorption that is under 1 per μm, but can still matter in a thick piece, begins at the least direct gap of 2.35 eV.", "The polarisations' onsets lie close together: their spread, from where one reaches 1 per μm to where all do, is 0.01 eV.", "Up to 9 eV, the mean ε₂, smoothed by 0.1 eV, has peaks of 12 at 4.0 eV and 11 at 6.3 eV.", "The mean index rises by 0.1574 from 656 to 486 nm, for an Abbe number of 10.5, which doesn't count, since the crystal absorbs at or near those wavelengths.", "Sunlight (AM1.5G) offers 8.2 mA/cm² above the band gap of 2.35 eV, of which a film 500 nm thick on a mirror, with no reflection at its front, absorbs 1.3. With only the radiative loss of a perfect absorber with that gap, a film's efficiency would be 2.4%."]}, "run_times": {"this_property": ["Our DFT code, HSE06 single point with band energies (16 atoms, 3×3×3 k-mesh, bands at 3 k-points): 3.7 min on 16 vCPUs (Intel Xeon).", "Our DFT code, r²SCAN single point with independent-particle optics (16 atoms, 4×4×4 k-mesh, 181 bands, k·p interpolation between the k-points): 1.7 min on 4 vCPUs (Intel Xeon).", "Our DFT code, r²SCAN single point with independent-particle optics (16 atoms, 4×4×4 k-mesh, 1 k-point for the optics, 48 empty bands): 33 s on 4 vCPUs (Intel Xeon).", "Together these used 68 vCPU-minutes."]}}